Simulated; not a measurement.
{"material": "amorphous Zr₆₁Sr₃₉ oxide", "nominal_atomic_percent": {"O": 61.69, "Sr": 14.94, "Zr": 23.37}, "how_its_cells_were_made": "The learned potential PET-MAD-S 1.6 cooled 6 melts of about 100 atoms (starting temperature 4000 to 4400 K) at 89 to 97 K/ps, with its pressure corrected to DFT's, to 45% of their starting temperature, and then to 300 K in a few ps. VASP, in r²SCAN+rVV10 without spin, then relaxed each glass's atoms and volume at 0 K. Springs kept the hot anions from pairing. So fast a quench leaves more disorder than a real glass has, and the composition may really crystallise or unmix.", "cell": "Number 6 of 6. One cell's values scatter about the glass's.", "atoms_in_the_cell": {"O": 63, "Sr": 15, "Zr": 24}, "structure": {"method": "A learned potential's quench, last relaxed in r²SCAN+rVV10 by our DFT code.", "cubic_cell_side_angstrom": 11.504, "positions_angstrom": {"O": [[7.82, 3.27, 3.43], [8.88, 3.28, 8.97], [7.33, 7.23, 4.15], [0.34, 4.32, 9.3], [3.78, 2.65, 3.93], [5.32, 7.71, 1.59], [6.0, 9.2, 7.25], [6.98, 0.65, 6.88], [5.91, 3.32, 5.49], [11.16, 8.39, 9.68], [9.81, 0.99, 7.64], [9.32, 6.69, 8.36], [5.23, 3.88, 8.77], [4.23, 9.23, 9.68], [3.11, 7.99, 6.93], [4.29, 0.22, 8.19], [4.31, 5.21, 0.08], [0.78, 8.19, 5.41], [1.94, 0.82, 0.99], [2.95, 2.96, 10.24], [11.12, 2.62, 0.43], [0.49, 3.04, 6.98], [9.11, 9.61, 5.85], [5.52, 9.41, 3.43], [1.59, 6.86, 10.26], [7.99, 0.96, 0.83], [0.62, 6.87, 1.4], [7.16, 9.71, 0.47], [9.43, 0.94, 4.5], [0.3, 6.28, 7.19], [2.95, 8.09, 3.82], [9.95, 0.0, 10.7], [5.63, 1.43, 10.75], [6.2, 7.23, 10.54], [4.81, 2.53, 1.4], [6.82, 4.35, 11.12], [10.03, 8.8, 0.61], [10.16, 5.98, 11.01], [8.89, 4.99, 5.23], [1.09, 1.77, 3.34], [5.98, 5.02, 2.64], [0.32, 10.6, 4.47], [1.26, 5.9, 4.23], [8.31, 10.22, 8.83], [8.49, 10.02, 2.82], [6.09, 1.08, 3.16], [2.9, 10.97, 3.49], [1.15, 10.45, 10.72], [10.28, 7.58, 3.35], [2.2, 4.06, 2.05], [9.64, 4.93, 2.17], [1.88, 10.4, 7.27], [1.27, 9.34, 2.04], [3.21, 8.56, 0.53], [2.76, 5.17, 7.76], [5.65, 6.04, 7.23], [0.67, 1.49, 9.38], [4.04, 10.16, 5.7], [3.66, 5.49, 5.27], [4.68, 10.71, 0.92], [7.9, 6.85, 1.51], [10.66, 0.02, 1.89], [3.25, 2.78, 6.85]], "Sr": [[5.22, 7.74, 5.46], [1.67, 3.47, 4.95], [9.83, 7.11, 5.94], [4.7, 1.02, 5.84], [8.27, 2.5, 5.88], [9.14, 3.81, 11.37], [7.38, 5.27, 8.68], [3.33, 0.23, 10.38], [1.23, 4.74, 0.04], [8.62, 8.24, 10.08], [3.54, 5.83, 2.81], [7.73, 1.05, 9.39], [10.12, 2.43, 2.71], [3.87, 6.7, 9.28], [11.2, 10.53, 8.5]], "Zr": [[2.09, 9.79, 5.46], [4.07, 9.9, 7.73], [3.69, 9.4, 2.44], [2.84, 2.3, 2.19], [8.11, 5.3, 3.5], [6.04, 0.73, 1.19], [0.77, 7.65, 3.36], [1.07, 8.53, 11.36], [11.21, 6.41, 9.11], [9.07, 10.65, 0.85], [1.98, 6.55, 6.16], [2.06, 3.35, 8.38], [9.78, 10.63, 4.28], [7.6, 10.32, 7.06], [6.11, 5.91, 0.66], [5.24, 8.92, 11.35], [1.06, 11.33, 2.7], [4.92, 3.37, 10.65], [7.08, 8.52, 2.66], [4.65, 4.43, 6.72], [5.79, 3.04, 3.42], [10.68, 2.54, 8.38], [0.18, 0.86, 11.25], [10.03, 6.83, 1.35]]}}, "density": {"method": "The volume that VASP's r²SCAN+rVV10 gave after the learned potential's quench.", "known_error": "It was 4% from the measured density (root mean square) in 45 oxide glasses and dense films.", "g_per_cm3": 4.92}, "thermal_conductivity": {"method": "Calculated by the harmonic theory of Allen and Feldman, in r²SCAN+rVV10 without spin, by our plane-wave PAW DFT code. That relaxed the cell's atoms again at its volume, to 0.003 eV/Å, and found its force constants by perturbation theory, at 500 eV and Γ. They were interpolated to 4×4×4 wavevectors, with the long-ranged forces of the Born charges. A mode's diffusivity sums its couplings to the others by the heat flux, and we gave that sum's delta function a Gaussian's standard deviation of 0.94 meV, which is four spacings of the lower half of the modes. The modes have Bose–Einstein statistics, and the structure is frozen at every temperature. Anharmonicity, the long free paths of sound waves, any electrons' heat and a film's interfaces are left out.", "known_error": "It usually reads low, and it failed its check on films. For about 55 bulk oxide glasses at room temperature, it gave a median 0.8 of the measured value, and 0.65 to 1.1 for eight in ten. About a quarter of those were measured as diffusivities, which we multiplied by our own heat capacities. For 19 oxide and nitride films the median was 0.8 too, but that range was 0.5 to 1.6, and it predicted the changes between one laboratory's films no better than assuming none. In–Zn and In–Ga–Zn oxides read 0.45 to 0.75, and no oxide of Hf or Zr could be checked. Other temperatures are nearly unchecked, and the cold values can be much lower still, as Si₃N₄'s was at 100 K.", "at_300_k_w_per_m_k": 0.742, "along_x_y_and_z_at_300_k_w_per_m_k": [0.77, 0.709, 0.745], "by_temperature_w_per_m_k": {"100 K": 0.416, "150 K": 0.549, "200 K": 0.638, "250 K": 0.699, "300 K": 0.742, "400 K": 0.792, "500 K": 0.82, "600 K": 0.836}}, "dielectric_response": {"method": "Perturbation theory in r²SCAN+rVV10 by our DFT code, on a shifted 2×2×2 mesh, with the ions' part from the harmonic modes at Γ. One soft mode can dominate that part in a cell.", "known_error": "These weren't themselves checked against measurements. In 356 oxide cells both constants were a median 2% above those of a method in VASP, whose static constant erred by about 25% against measured oxides. That one was 1.6 to 1.8 times too high for five of nine films with much La or Zr, and only 0.4 to 0.6 of the four highest measured constants, those of Nb₂O₅, SrTa₂O₆, LaLuO₃ and a bismuth borate.", "electronic_dielectric_constant": 3.87, "static_dielectric_constant": 18.8, "mean_born_charges_e": {"O": -2.39, "Sr": 2.56, "Zr": 4.69}}, "run_times": ["r²SCAN+rVV10 relaxation, perturbation theory with a field and Allen–Feldman sums in our DFT code (102 atoms): 1,043 s on 16 vCPUs (AMD EPYC)."]}